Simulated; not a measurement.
{"formula": "RhAuZn2", "space_group": "P4/mmm", "property": "Mössbauer parameters", "of": {"nucleus": "197Au"}, "method": {"name": "r²SCAN", "program": "dft", "known_error": "Those of linear gold(I) were 11 to 38% too small, and those of square-planar gold(III) up to 1.9 mm/s off, most of all where the measured one is near zero."}, "notes": ["Spin–orbit coupling is left out, which can move the gradients at and beside Au. In our tests it moved some heavy elements' by next to nothing, and Bi's in Bi₂Se₃ by over half.", "The line was fitted to shifts from −1.47 to +2.45 mm/s, so one outside that range may be further off."], "structure": {"cell": {"a": 4.056, "c": 3.478}, "sites": [["Rh", "1a", 0, 0, 0], ["Au", "1c", 0.5, 0.5, 0], ["Zn", "2e", 0, 0.5, 0.5]], "relaxed_in": "r²SCAN", "starting_structure": "a calculated one from the Open Quantum Materials Database"}, "values": {"sites": {"Au": {"isomer_shift_mm_per_s": null, "quadrupole_splitting_mm_per_s": 3.0, "Vzz_1e21_V_per_m2": 28.2, "asymmetry": 0, "Vzz_axis": "along c"}}}, "ground_state": {"method": "r²SCAN", "program": "dft", "energy_above_hull_meV_per_atom": 0, "magnetic_order": "none"}, "notes_on_the_results": {"notes": ["The parameters are for atoms at rest. Velocities are for the γ ray of 77.3 keV. The splitting has the sign of eQVzz, for the ground level's tabulated quadrupole moment Q of +547 mb (Stone, IAEA, INDC(NDS)-0833, 2021).", "At Au the isomer shift comes out as +2.69 mm/s.", "By Löwdin's projections in the DFT code, Au's d orbitals hold 9.75 electrons, and dxy + dx²−y² − (dxz + dyz)/2 − dz² is −0.02, with z along the axis of Vzz. These counts move charge from anions to cations, so they compare only between sites with like neighbours, and to about 0.03 electron. A positive imbalance makes Vzz more positive, but uneven p orbitals, which aren't counted, often outweigh it.", "The isomer shift is against a source in Pt, from the density at the nucleus by a straight line that is fitted to the measured shifts of 12 sites. It misses those by nearly a fifth of their range, so the shift isn't given as a value."]}, "run_times": {"this_property": ["r²SCAN single point with electric field gradients (4 atoms, 17,248 k-points): 72 s on 4 vCPUs (Intel Xeon).", "r²SCAN single point with electric field gradients on a coarser k-mesh as a check (4 atoms, 6,664 k-points): 15 s on 4 vCPUs (Intel Xeon).", "r²SCAN single point (4 atoms, 3,718 k-points): 23 s on 4 vCPUs (AMD EPYC).", "Together these used 7.3 vCPU-minutes."]}}